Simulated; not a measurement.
{"formula": "Mn3CoRu2As3", "space_group": "Amm2", "property": "electric field gradients and quadrupole couplings", "method": {"name": "r²SCAN", "program": "dft", "known_error": "In our tests on 74 crystals, none a known magnet or with a U, 83 quadrupole couplings lay typically 10% from the measured ones, but small ones can be far off, and in four salts with nearly degenerate d orbitals Fe's Mössbauer splittings were mostly 1.6 to 3 times too large."}, "notes": ["The gradients are for atoms at rest. Vzz is the tensor's principal value of largest size. A coupling is the size of eQVzz/h, for the isotope's tabulated quadrupole moment Q (Stone, IAEA, INDC(NDS)-0833, 2021). A site's number counts its element's sites in the structure's order.", "The gradients are those of the magnetic state, whose order, uneven filling of the orbitals or slight distortion can give a site a gradient or an asymmetry that the structure's symmetry forbids. Where it makes a site's atoms differ, the largest is given. An NQR line leaves out the hyperfine field of that order, which would split it.", "The remaining notes are on the crystal's structure and ground state.", "r²SCAN puts the magnetic metals Cr, Fe and Co too low in energy beside many of their compounds, so one that has been made can seem unstable, most of all where that element is among its competing phases.", "r²SCAN can give a metal moments that are too large, or that the real one lacks, and can choose the wrong order.", "r²SCAN's large moments on Mn made several metals' volumes over 5% too large in our tests."], "caution": "Some of these results are doubtful; see the notes after them.", "structure": {"cell": {"a": 3.652, "b": 11.151, "c": 6.273}, "sites": [["Mn", "2a", 0, 0, 0], ["Mn", "4d", 0, 0.2085, 0.3958], ["Co", "2b", 0.5, 0, 0.3357], ["Ru", "4e", 0.5, 0.1275, 0.7174], ["As", "2a", 0, 0, 0.5735], ["As", "4e", 0.5, 0.1616, 0.102]], "relaxed_in": "r²SCAN", "starting_structure": "a calculated one, made by putting other elements into a structure from the Materials Project or the Crystallography Open Database and relaxing it with the learned potential PET-OMat"}, "values": {"sites": {"Mn1": {"Vzz_1e21_V_per_m2": 0.85, "asymmetry": 0.86, "isotope": "55Mn", "quadrupole_coupling_size_MHz": 6.82, "highest_NQR_line_MHz": 1.85}, "Mn2": {"Vzz_1e21_V_per_m2": -3.21, "asymmetry": 0.66, "isotope": "55Mn", "quadrupole_coupling_size_MHz": 25.6, "highest_NQR_line_MHz": 7.16}, "Co": {"Vzz_1e21_V_per_m2": -1.86, "asymmetry": 0.09, "isotope": "59Co", "quadrupole_coupling_size_MHz": 18.9, "highest_NQR_line_MHz": 4.05}, "Ru": {"Vzz_1e21_V_per_m2": 0.91, "asymmetry": 0.12, "isotope": "101Ru", "quadrupole_coupling_size_MHz": 10.1, "highest_NQR_line_MHz": 3.03}, "As1": {"Vzz_1e21_V_per_m2": -6.63, "asymmetry": 0.25, "Vzz_axis": "along a", "isotope": "75As", "quadrupole_coupling_size_MHz": 49.8, "highest_NQR_line_MHz": 25.2}, "As2": {"Vzz_1e21_V_per_m2": 5.66, "asymmetry": 0.15, "Vzz_axis": "along a", "isotope": "75As", "quadrupole_coupling_size_MHz": 42.6, "highest_NQR_line_MHz": 21.4}}}, "ground_state": {"method": "r²SCAN", "program": "dft", "energy_above_hull_meV_per_atom": 30, "magnetic_order": "ferromagnetic"}, "notes_on_the_results": {"notes": ["By Löwdin's projections, As1's p orbital along the axis of Vzz holds 1.26 electrons, and the two across it 1.26 each on average; As2's p orbital along the axis of Vzz holds 1.32 electrons, and the two across it 1.31 each on average. These counts move charge from anions to cations, so they compare only between sites with like neighbours, and to about 0.03 electron. In our tests an imbalance of under 0.2 electron followed the gradient poorly.", "At Mn1, Mn2, Co and Ru, a coarser mesh of k-points may change the gradient by up to a quarter, or by 0.04 × 10²¹ V/m² where it is small.", "Where the asymmetry is near 1, Vzz's sign and axis say little."]}, "run_times": {"this_property": ["r²SCAN single point with electric field gradients, 2 runs (9 atoms, spin-polarised): 1.7 min (1,500 k-points) and 2.6 min (3,200 k-points) on 16 vCPUs (AMD EPYC).", "r²SCAN single point (9 atoms, 768 k-points, spin-polarised): 73 s on 16 vCPUs (AMD EPYC).", "Together these used 89 vCPU-minutes."]}}